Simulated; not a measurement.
{"formula": "YbNb3O6", "space_group": "P6_322", "property": "magnetic ground state among collinear orders", "method": {"name": "r²SCAN", "program": "dft", "known_error": "On compounds of Ce, Yb and the actinides in our tests, it told rightly whether a magnet has a net moment or is an antiferromagnet in 29 of 41, and gave moments to 30 of 43 that have no magnetic order. Its competing phases and elements may have used any of our builds. Put on one zero, their energies agreed within 0.13 meV per atom in nine of ten, but about one magnetic run in fifty ended in another state."}, "notes": ["The moments are spins alone, and a site's is that within a sphere whose radius is about 0.4 of its atom's shortest bond.", "The values with spin–orbit coupling rest on a further run, with no atom moved and the spins started along c. All the others leave it out.", "r²SCAN binds trivalent Yb too weakly, by about 0.6 eV for each Yb atom beyond its usual error, and divalent YbCl₂ by 0.4, in our tests against measurement. It also puts Yb's filled 4f levels too high, which narrows the gap of a compound of divalent Yb or closes it.", "r²SCAN can give a metal moments that are too large, or that the real one lacks, and can choose the wrong order."], "caution": "Some of these results are doubtful; see the notes after them.", "structure": {"cell": {"a": 5.073, "c": 11.503}, "sites": [["Yb", "2c", "1/3", "2/3", 0.25], ["Nb", "6g", 0.3304, 0, 0], ["O", "12i", 0.0059, 0.3403, 0.3888]], "relaxed_in": "r²SCAN", "starting_structure": "a guess, made by putting other elements into another crystal's structure, and relaxing or resizing it with learned potentials"}, "values": {"magnetic_order": "antiferromagnetic", "kind_of_order_is_decided_in_this_method": false, "net_moment_μB_per_formula_unit": 0.0, "site_moments_μB": {"Yb": [0.58, -0.58]}, "with_spin_orbit": {"sizes_of_spin_moments_μB": {"Yb": 0.49}}, "without_it_on_the_same_k_points": {"sizes_of_spin_moments_μB": {"Yb": 0.58}}, "list_of_orders_from_another_structure_or_filling": [{"order": "spins opposed in 2/3 of the Yb–Yb pairs at 5.07 Å and 1/3 at 6.45 Å", "energy_meV_per_magnetic_atom": -93}, {"order": "parallel spins with another filling of the orbitals", "energy_meV_per_magnetic_atom": -92}, {"order": "the ground state's order (spins opposed in none of the Yb–Yb pairs at 5.07 Å and all at 6.45 Å)", "energy_meV_per_magnetic_atom": -92}, {"order": "spins opposed in 2/3 of the Yb–Yb pairs at 5.07 Å and 2/3 at 6.45 Å", "energy_meV_per_magnetic_atom": -92}, {"order": "parallel spins", "energy_meV_per_magnetic_atom": 0}]}, "ground_state": {"method": "r²SCAN", "program": "dft", "energy_above_hull_meV_per_atom": 0}, "notes_on_the_results": {"notes": ["By their coarse meshes of k-points, the list's energies can be several meV off.", "The runs in the list of orders had another structure, spin state or filling of the orbitals than the ground state, so their energies don't measure the coupling of its spins.", "The magnetic order is undecided, since the lowest states are too close to rank with confidence. One of them has a net moment of 0.6 μB per formula unit, and the values are for another. Spins are parallel out to 5.07 Å, and opposed in all of the Yb–Yb pairs at 6.45 Å and in all at 8.21 Å. The spins form alternating (001) layers, 5.8 Å apart.", "This is the lowest state found from 15 collinear starts. The list's distances and energies, per Yb, are from rougher runs with fewer k-points, on the structure to which parallel spins first relaxed. With the two compared states relaxed and with the full k-points, this state lies 0.1 meV per Yb below parallel spins. The order that is lowest in the list ends 0.1 meV per Yb above this one. The list leaves out further states, from +0.3 up.", "Parallel spins gain 27 meV per Yb on leaving the crystal's symmetry, under which the electrons share a degenerate level's orbitals equally. That comes from filling some of those orbitals rather than others, together with the distortion, and mostly from the filling if the atoms hardly move. The comparison of the orders allows for it.", "Spin–orbit coupling, which the search of orders leaves out, splits an f shell's levels by itself, so the real crystal may gain nothing by distorting.", "With an open 4f shell on Yb, the crystal may really have a gap: in our tests r²SCAN left none in NaYbS₂, to which HSE06 gave 2.2 eV."]}}